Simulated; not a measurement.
{"formula": "Li2UF6", "space_group": "P-31m", "property": "relaxed structure and formation energy", "method": {"name": "r²SCAN+U (U = 1 eV on uranium)", "program": "dft", "known_error": "On oxides and halides of Ce and uranium in our tests, it missed measured formation enthalpies by 0.04 eV per atom on average."}, "notes": ["A learned potential took the relaxation's first steps, and DFT finished it. No distortion of lower symmetry was looked for, except any that an order of spins or orbitals brings, so the crystal may be unstable against one.", "The values with spin–orbit coupling rest on a further run, with no atom moved and the spins started along c. All the others leave it out.", "The hull is built from a list of measured and predicted phases of these elements, in the same method. Most of those were relaxed by a learned potential and then loosely by DFT, which in a few left the potential's cell as it was.", "The energies of the metals with a U, and of O₂, F₂ and Cl₂, each have a shift that is fitted to measured formation enthalpies.", "In our tests on fluorides of Cr and Co, the method favoured the metal's higher valence by about 0.2 eV per metal atom, which bears on the energy above the hull.", "The formation energy is relative to bcc Li, uranium's fitted energy and F₂'s fitted energy.", "The moments on uranium are the spins alone, without the orbital moment, which opposes the spin and is usually as large or larger. The real moments on uranium, and their order, may be quite different, or they may vanish.", "Uranium has no stable isotope, so this crystal is radioactive.", "The formation energy isn't corrected for spin–orbit coupling.", "In our tests on UO₂, CeO₂ and CeF₃, the gap in r²SCAN+U was about 1 to 3 eV too narrow (against the measured gaps in Chen and Kaltsoyannis, J. Phys. Chem. C 126, 11426, 2022; Lukens et al., Chemical Science, 2023; and Itoh et al., Journal of Luminescence, 2009).", "With spin–orbit coupling a gap in r²SCAN+U is usually too narrow, so it needn't be nearer the real one than the gap without.", "r²SCAN+U can choose the wrong magnetic order, or give one to a crystal that really has none."], "caution": "Some of these results are doubtful; see the notes after them.", "structure": {"cell": {"a": 5.029, "c": 4.955}, "sites": [["Li", "2c", "1/3", "2/3", 0], ["U", "1b", 0, 0, 0.5], ["F", "6k", 0.3471, 0, 0.2296]], "relaxed_in": "r²SCAN+U (U = 1 eV on uranium)", "before_relaxation": {"source": "a calculated one from the Alexandria database", "space_group": "P-31m", "cell": {"a": 5.144, "c": 4.974}, "sites": [["Li", "2c", "1/3", "2/3", 0], ["U", "1b", 0, 0, 0.5], ["F", "6k", 0.3413, 0, 0.2329]]}}, "values": {"formation_energy_eV_per_atom": -3.642, "energy_above_hull_meV_per_atom": 21, "band_gap_eV": 2.23, "gap_is_direct": false, "least_direct_gap_eV": 2.24, "density_g_per_cm3": 5.6, "volume_Å3_per_atom": 12.06, "magnetic_order": "ferromagnetic", "kind_of_order_is_decided_in_this_method": false, "net_moment_μB_per_formula_unit": 2.0, "band_gap_with_spin_orbit_eV": 1.87, "dimensions_of_bonding": 3, "is_polar": false, "nearest_neighbours_Å": {"Li–F": 2.0, "U–F": 2.2}, "neighbours": {"Li": "6 F at 2.00 Å [LiF₆ octahedron]", "U": "6 F at 2.20 Å [UF₆ octahedron, angles 87 to 93°]", "F": "2 Li at 2.00 Å (93° apart) and 1 U at 2.20 Å"}, "shortest_distances_of_other_pairs_Å": {"Li–Li": 2.9, "Li–U": 3.82}, "lowest_mixture_of_other_formulas": [{"formula": "LiUF5", "space_group": "I4_1/a", "share_of_atoms": 0.778, "formation_energy_eV_per_atom": -3.801, "structure_is_from": "the Materials Project"}, {"formula": "LiF", "space_group": "Fm-3m", "share_of_atoms": 0.222, "formation_energy_eV_per_atom": -3.182, "structure_is_from": "the Materials Project"}], "energy_above_that_mixture_meV_per_atom": 21}, "notes_on_the_results": {"notes": ["The lowest orders that were compared lie within 1 meV per magnetic atom of each other, so in this method the crystal would order only below about 10 K, if at all, unless other pairs of spins couple more strongly.", "Through its 6 F, Li shares edges with 3 Li, and corners with 6 U. Through its 6 F, U shares corners with 12 Li.", "Learned potentials relaxed some other structures of this formula and put them higher, and DFT didn't calculate them. The nearest are in space groups Immm and Cmcm, and are estimated to lie about 95 and 200 meV per atom higher.", "The relaxed crystal is itself among the listed phases, one from Alexandria.", "The magnetic order is undecided, since the lowest states are too close to rank with confidence.", "Occupations of the f shells' natural orbitals, out of 1 for each spin, with U = 1 eV on uranium: U, majority 1.00 × 2, 0.11 × 2, 0.07, 0.04 × 2 and minority 0.08 × 2, 0.07, 0.04 × 2, 0.03, 0.00. These 5f orbitals are found without spin–orbit coupling, which would mix them, so the real states are combinations of them.", "The electrons with a U may settle in several states, and this is the lowest that a search found in this cell.", "The band gap is indirect, from a point near k = (0.64, −0.32, 0.43) to a point near k = (0.47, −0.24, 0.28). At their nearest, the two edges' k-points lie 0.28 Å⁻¹ apart. Both edges of the gap belong to the majority spin. The least direct gap within one spin lies at a point near k = (0.54, −0.25, 0.3). Here k is in the reciprocal axes of the conventional cell."]}, "run_times": {"relaxation_and_ground_state": ["The learned potential PET-OMat, first guess at the structure, which DFT may not use (9 atoms): 8 s on 4 vCPUs (Intel Xeon).", "r²SCAN+U single point, 9 runs: from 3 s (9 atoms, 4×4×4 k-mesh, light settings) to 19 s (9 atoms, 8×8×8 k-mesh, spin-polarised) on 4 vCPUs, summing to 80 s.", "r²SCAN+U single point, 3 runs (36 atoms, spin-polarised): from 7 s (16 k-points, light settings) to 43 s (128 k-points) on 16 vCPUs (AMD EPYC), summing to 58 s.", "r²SCAN+U search for the lowest filling of the orbitals, 2 runs (9 atoms, 3×3×3 k-mesh, spin-polarised, light settings): 4 s each on 4 vCPUs (AMD EPYC).", "r²SCAN+U relaxation (9 atoms, 96 k-points, spin-polarised, 6 steps): 50 s on 4 vCPUs (Intel Xeon).", "r²SCAN+U single point with band energies (9 atoms, 8×8×8 k-mesh, bands at 83 k-points, spin-polarised): 8 s on 16 vCPUs (AMD EPYC).", "r²SCAN+U single point with band energies, 2 runs (9 atoms, spin-polarised): 9 s (4×4×4 k-mesh, bands at 19 k-points) and 19 s (8×8×8 k-mesh, bands at 36 k-points) on 4 vCPUs (AMD EPYC).", "r²SCAN+U+SOC single point with band energies (9 atoms, 4×4×4 k-mesh, bands at 19 k-points): 30 s on 4 vCPUs (AMD EPYC).", "r²SCAN+U+SOC single point with band energies (9 atoms, 4×4×4 k-mesh, with a search for the band edges over many further k-points): 67 s on 16 vCPUs (Intel Xeon).", "Together these used 49 vCPU-minutes."]}}